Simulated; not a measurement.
{"formula": "Ca2ZnSi2O7", "space_group": "P-42_1m", "property": "piezoelectric response", "method": {"name": "r²SCAN, from the Berry phases and stresses of strained cells, the Born charges and the vibrations at Γ, at 0 K", "program": "dft", "known_error": "In our tests of r²SCAN on three crystals like wurtzite, d₃₃ was 2 to 20% from the measured one, and a soft crystal's coefficients, or those whose electrons' and atoms' parts largely cancel, can be much further off."}, "notes": ["The coefficients are the independent ones of one domain, in Voigt's notation, with x along a and y in the plane of a and b. e is for a held strain, and d for a free crystal.", "The remaining notes are on the crystal's structure and ground state.", "The gap in r²SCAN is typically 20 to 30% too narrow, by our tests."], "values": {"largest_longitudinal_e_C_per_m2": 0.07, "largest_longitudinal_d_pC_per_N": 1.7, "largest_shear_d_pC_per_N": 5.4, "size_of_hydrostatic_d_pC_per_N": 0.0, "largest_longitudinal_g_mV_m_per_N": 18.3, "largest_thickness_coupling_k2_percent": 0.0, "largest_shear_thickness_coupling_k2_percent": 0.7, "largest_clamped_film_e31f_C_per_m2": 0.2, "largest_harvesting_figure_GPa": 0.4, "e_C_per_m2": {"e14": 0.15, "e36": -0.11}, "d_pC_per_N": {"d14": 5.4, "d36": -1.9}, "elastic_constants_GPa": {"C11": 160, "C12": 93.8, "C13": 57.3, "C33": 167, "C44": 28.0, "C66": 61.6}}, "structure": {"cell": {"a": 7.81, "c": 4.992}, "sites": [["Ca", "4e", 0.1681, 0.6681, 0.4967], ["Zn", "2a", 0, 0, 0], ["Si", "4e", 0.359, 0.859, 0.066], ["O", "2c", 0, 0.5, 0.8167], ["O", "4e", 0.3584, 0.8584, 0.746], ["O", "8f", 0.0823, 0.1852, 0.7796]], "relaxed_in": "r²SCAN", "starting_structure": "a measured one from the Crystallography Open Database"}, "ground_state": {"method": "r²SCAN", "program": "dft", "energy_above_hull_meV_per_atom": 8, "magnetic_order": "none"}, "notes_on_the_results": {"notes": ["The longitudinal e is largest in size along (x, y, z) = (0.58, 0.58, 0.58), at +0.07 C/m². Of that, +0.09 comes from the electrons with the atoms held, and −0.02 from the atoms' shifts.", "A plate's most nearly longitudinal thickness vibration has a coupling k² of under 0.1%, however the plate is cut. A shear thickness vibration's k² is up to 0.7%, with the normal along the lattice's [110]. Its motion is along (x, y, z) = (0.00, 0.00, 1.00), with an e of 0.15 C/m² in size and a stiffness at zero field of 28.0 GPa. The static permittivity along that normal is 12.6.", "In a film that its substrate holds in the plane, the transverse coefficient e₃₁,f, which is the charge on its faces for a stretch in the plane, is up to 0.20 C/m² in size, with the film's normal along (x, y, z) = (0.61, 0.61, 0.50). With that normal, e₃₁,f is −0.20 C/m² for a stretch along (x, y, z) = (−0.36, −0.36, 0.86), against +0.02 for one across that. Of the −0.20, −0.11 comes from the electrons with the atoms held, and −0.09 from the atoms' shifts, to which the vibration at 69 cm⁻¹ (51% O, 24% Ca and 17% Zn, by kinetic energy) gives −0.17. The harvesting figure e₃₁,f²/ε is up to 0.4 GPa, with the normal along (x, y, z) = (0.58, 0.58, 0.58), where the film's relative permittivity is 10.8.", "In size, the largest longitudinal d is 1.7 pC/N, along (x, y, z) = (0.58, 0.58, 0.58). The largest voltage coefficient g of a plate with electrodes on its faces, which is d over the free crystal's permittivity, both along its normal, is 18.3 mV m/N, along (x, y, z) = (0.54, 0.54, 0.65). The largest shear coefficient of any cut is 5.4 pC/N in size, with the field along a, and the shear in the plane normal to the field. The crystal isn't polar, so an equal pressure on all sides gives no polarisation."]}, "run_times": {"this_property": ["r²SCAN DFPT Γ-point phonons, permittivity and Born charges with their ground state (24 atoms, 45 k-points, 45-point k-mesh for the density and further k-points of its own for the field's response): 62 s on 16 vCPUs (Intel Xeon).", "r²SCAN single point with Berry-phase polarisation, 3 runs (24 atoms, 80 k-points): 33 to 39 s each on 4 vCPUs (AMD EPYC), summing to 1.8 min.", "r²SCAN single point with Berry-phase polarisation, 2 runs (24 atoms, 80 k-points): 25 to 32 s each on 16 vCPUs (AMD EPYC).", "Together these used 39 vCPU-minutes."]}}